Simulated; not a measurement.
{"material": "amorphous Fe₈₉Ta₁₁", "nominal_atomic_percent": {"Fe": 89.0, "Ta": 11.0}, "how_its_cells_were_made": "The learned potential PET-OMat-S 1.0 cooled 4 melts of about 100 atoms (starting temperature 1600 to 2200 K) at 13 to 120 K/ps, with its pressure corrected to DFT's, to 45% of their starting temperature, and then to 300 K in a few ps. VASP, in r²SCAN at one k-point, with collinear spin from a ferromagnetic start, then relaxed each glass's atoms and volume at 0 K. So fast a quench leaves more disorder than a real glass has, and the composition may really crystallise or unmix.", "cell": "Number 3 of 3. One cell's values scatter about the glass's.", "atoms_in_the_cell": {"Fe": 87, "Ta": 10}, "structure": {"method": "A learned potential's quench, relaxed in r²SCAN by VASP.", "cubic_cell_side_angstrom": 10.692, "positions_angstrom": {"Fe": [[1.37, 1.83, 8.35], [6.1, 2.94, 1.42], [3.16, 5.82, 10.51], [8.29, 7.15, 3.44], [7.79, 9.25, 2.38], [5.64, 7.73, 7.48], [5.83, 9.59, 1.13], [9.75, 4.17, 10.57], [4.48, 1.14, 2.34], [5.25, 2.42, 7.18], [3.94, 3.25, 0.31], [9.7, 8.38, 9.53], [1.41, 8.18, 9.61], [9.68, 9.05, 3.81], [3.89, 7.89, 9.27], [10.64, 10.36, 8.67], [9.84, 0.22, 2.01], [8.87, 4.91, 4.14], [1.2, 9.24, 2.72], [5.93, 5.0, 7.43], [0.46, 4.52, 2.06], [7.1, 0.88, 5.98], [7.92, 6.91, 7.88], [8.42, 0.47, 3.91], [1.27, 10.67, 6.57], [7.44, 8.97, 5.1], [2.45, 3.12, 2.14], [9.83, 8.22, 1.31], [10.24, 1.72, 9.92], [8.68, 6.46, 10.26], [2.58, 2.13, 4.36], [9.12, 5.68, 1.8], [2.51, 10.27, 8.71], [1.76, 4.21, 7.15], [6.62, 0.95, 8.53], [3.85, 9.19, 2.72], [5.58, 1.08, 0.02], [1.98, 0.71, 2.39], [4.53, 5.81, 4.02], [7.35, 4.66, 0.49], [5.85, 7.72, 3.11], [5.31, 9.79, 9.16], [4.54, 3.52, 3.32], [2.76, 5.53, 2.14], [7.19, 0.82, 1.78], [9.49, 7.22, 5.7], [5.82, 3.39, 9.49], [5.92, 10.33, 3.76], [10.68, 4.68, 5.62], [0.39, 0.44, 4.26], [5.08, 5.21, 1.34], [2.16, 4.72, 4.37], [0.52, 6.26, 0.26], [5.13, 10.39, 6.75], [3.13, 1.45, 6.72], [3.9, 6.12, 6.4], [4.88, 8.44, 5.15], [6.74, 2.23, 3.66], [3.88, 3.79, 5.78], [9.57, 10.25, 5.97], [0.36, 2.19, 1.3], [4.01, 1.48, 9.0], [6.81, 4.97, 2.97], [2.15, 7.71, 1.25], [0.24, 8.38, 7.39], [9.09, 1.16, 7.83], [6.36, 3.78, 5.33], [2.27, 6.28, 8.37], [2.81, 7.51, 4.15], [3.78, 4.17, 8.43], [0.65, 10.15, 0.32], [7.95, 2.39, 10.12], [1.41, 6.54, 6.05], [3.02, 10.32, 4.64], [0.32, 2.76, 3.65], [0.94, 8.77, 5.12], [7.97, 4.68, 8.89], [0.74, 2.3, 6.07], [7.51, 2.91, 7.51], [4.86, 1.52, 4.93], [4.61, 7.54, 0.86], [2.23, 1.49, 0.0], [7.06, 7.01, 1.24], [7.07, 8.31, 9.9], [10.0, 3.38, 8.02], [8.47, 4.91, 6.54], [5.91, 6.13, 9.65]], "Ta": [[1.52, 3.9, 9.95], [10.39, 5.92, 8.23], [3.34, 9.96, 0.37], [2.97, 8.57, 6.89], [0.35, 6.71, 3.43], [7.88, 9.45, 7.69], [9.0, 2.56, 5.38], [8.73, 2.96, 2.16], [8.41, 10.47, 10.46], [6.74, 6.43, 5.38]]}}, "density": {"method": "The volume that VASP's r²SCAN gave after the learned potential's quench.", "known_error": "Against 31 measured amorphous metals it was 3% high on average, and its root-mean-square error in a change was 9%.", "g_per_cm3": 9.06}}